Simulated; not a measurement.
{"formula": "FeNiRh4In2", "space_group": "P4/mmm", "property": "orbital make-up of the electronic states", "method": {"name": "r²SCAN, with Löwdin's projections of the states", "program": "our DFT code", "known_error": "In our tests on 61 crystals, our DFT code and VASP agreed within 0.05 eV on a centre and 1 point on a share nine times in ten, but another choice of orbitals often changes a share by 10 to 60% of itself, and typically moves a centre by 0.1 eV, or by 0.3 for an early metal's d and 0.7 for a metal's p."}, "notes": ["Our DFT code projects the states on free atoms' orbitals, made orthogonal by Löwdin's method, and our own script averages over energy, so counts and shares are approximate.", "A shell's centre is the mean energy of the middle 80% of its filled states, over all its element's atoms, and its marks are the means around their 10% and 90% points. Its count includes its share of the bonds, so a formally empty shell has one too.", "Energies are from the Fermi level, and states are counted down to −12 eV, or −17 for In 5s and In 5p. A shell may have gaps between its marks, so its centre is a mean and needn't be a level. Weight in a distant band can pull a mark far out, and the centre too.", "Densities of states are of both spins, and are converged to about 5%, except beside narrow peaks and in dips. Those at the Fermi level are averaged over about 0.1 eV, so beside a steep edge they take in its tail.", "The rest of the states lies in shells that aren't named, such as most elements' outer s, or in no orbital, as between the atoms. Most metals' empty p shells aren't projected on, so their neighbours' counts and shares take in part of that weight.", "These states are calculated without spin–orbit coupling, which would split In 5p.", "The remaining notes are on the crystal's structure and ground state.", "r²SCAN puts the magnetic metals Cr, Fe and Co too low in energy beside many of their compounds, so one that has been made can seem unstable, most of all where that element is among its competing phases.", "r²SCAN can give a metal moments that are too large, or that the real one lacks, and can choose the wrong order."], "caution": "The crystal's structure or ground state is in some doubt; see the notes after the results.", "structure": {"cell": {"a": 4.37, "c": 6.178}, "sites": [["Fe", "1a", 0, 0, 0], ["Ni", "1d", 0.5, 0.5, 0.5], ["Rh", "4i", 0, 0.5, 0.2486], ["In", "1b", 0, 0, 0.5], ["In", "1c", 0.5, 0.5, 0]], "relaxed_in": "r²SCAN", "starting_structure": "a calculated one from the Open Quantum Materials Database"}, "values": {"filled_shells": {"Fe 3d": {"electrons_per_atom": 6.3, "centre_eV": -4.08, "lower_mark_eV": -5.4, "upper_mark_eV": -1.7}, "Ni 3d": {"electrons_per_atom": 8.6, "centre_eV": -2.48, "lower_mark_eV": -4.1, "upper_mark_eV": -1.0}, "Rh 4d": {"electrons_per_atom": 8.4, "centre_eV": -2.62, "lower_mark_eV": -4.7, "upper_mark_eV": -1.1}, "In 5s": {"electrons_per_atom": 1.1, "centre_eV": -6.72, "lower_mark_eV": -8.4, "upper_mark_eV": -2.3}, "In 5p": {"electrons_per_atom": 2.2, "centre_eV": -3.87, "lower_mark_eV": -6.1, "upper_mark_eV": -1.3}}, "states_at_the_fermi_level_per_eV_per_atom": 0.25, "mean_states_per_eV_per_atom_in_ranges_from_the_fermi_level": {"−1.5 to 0 eV": 0.9, "−0.3 to 0 eV": 0.25, "0 to 0.3 eV": 0.64, "0 to 1.5 eV": 0.76}, "shares_at_the_fermi_level_percent": {"Rh 4d": 49, "Ni 3d": 22, "Fe 3d": 10, "In 5p": 10, "In 5s": 2, "the rest": 7}, "states_at_the_fermi_level_per_eV_per_atom_of_its_element": {"Fe 3d": 0.2, "Ni 3d": 0.43, "Rh 4d": 0.24, "In 5s": 0.019, "In 5p": 0.1}}, "ground_state": {"method": "r²SCAN", "program": "our DFT code", "energy_above_hull_meV_per_atom": 27, "magnetic_order": "ferromagnetic"}, "notes_on_the_results": {"notes": ["Within 1.5 eV of the Fermi level the density of states, per eV and atom and averaged over about 0.1 eV, is highest (1.94) at −1.20 eV. Within 1.5 eV of the Fermi level it is lowest (0.23) at −0.05 eV.", "The remaining notes are on the crystal's structure and ground state.", "In its magnetic order, a distortion shifts atoms by up to 0.01 Å, which is averaged out in the structure that is given.", "The search for the ground state has two passes, and its times and messages cover both. That descent is used where it ends clearly lower. The competing phases had no such descent, so a magnetic one may have a lower state too, which would raise the crystal against it.", "The filling of the orbitals can lower the symmetry, and so split sites and k-points that would be equivalent. The space group, polarity and names of k-points here are those of the structure with any slight distortion averaged out. To within 0.01 Å, the relaxed atoms themselves have the space group P2/m."]}, "run_times": {"this_property": ["Our DFT code, r²SCAN single point with density of states (8 atoms, 384 k-points, 2,475-point k-mesh for the density of states, spin-polarised): 5.7 min on 4 vCPUs (Intel Xeon)."]}}